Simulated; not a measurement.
{"material": "amorphous La₂Si₂O₇", "defect": "Nb in place of La", "method": "These results are calculated by density functional theory, in the hybrid HSE06 unless a key names another functional. The film is modelled by 6 periodic cells, with no surface, which were chosen from 8 for a low energy, a wide gap and few dangling bonds. First the learned potential PET-MAD-S 1.6 quenched them from the melt at about 70 K/ps, with springs to keep hot anions from pairing. r²SCAN then aged each by keeping whichever of over 100 local disturbances lowered it, and r²SCAN+rVV10 relaxed it to zero stress. Plain r²SCAN then relaxed its atoms once more. Each site is a random La atom of a cell. The film only relaxes about the defect, and isn't melted or annealed with it, so an impurity that was there during growth may be bonded otherwise. Our plane-wave PAW DFT code relaxed each charge at fixed volume and spin, first in r²SCAN (500 eV) from distorted starts and from the neighbouring charges' structures, and then in HSE06 (450 eV) from the best of those, at Γ. Spin–orbit coupling and zero-point motion are left out. Charged cells have Kumagai and Oba's correction, and vertical levels that of Gake et al., both in our own code, with the film's dielectric constants from perturbation theory in r²SCAN, at Γ in one to three of its cells.", "known_error": "In our tests, mostly on vacancies, H and main-group guests in oxides and nitrides, a site's thermodynamic level in HSE06 moved by 0.05 eV in VASP at the same structures (root mean square), by 0.2 in a cell four times as large, and by 0.2 with 60% more starts, which moved a mean of six sites by 0.1. Most hardly moved, and a few by 1 eV or more. Those starts moved HSE06's vertical levels by 0.4 eV, and formation energies in both HSE06 and r²SCAN by 0.2, apart from two sites in Si₃N₄. Where we compared them, HSE06's gaps of such cells lay from about 1.5 eV under measured ones (SiO₂ and AlN) to about 1 over (Nb₂O₅), so whether a level near an edge is in a real film's gap isn't settled.", "check_against_measurements": "In HSE06, eleven vertical levels in amorphous oxides were 0.9 eV from measured absorption, photoemission and detrapping energies (root mean square), which misses our bar of 0.6, though an absorption also has the attraction that these leave out. The error in a change was 1.2 eV, against 2.1 for predicting none. HSE06's thermodynamic levels in two silicate glasses failed against redox potentials in melts: under 80% of pairs were in order, and changes were worse than predicting none. A melt compensates each charge and these cells don't, and the errors follow the defect's charge, by about 1 eV for each unit.", "definitions": "A level is the Fermi level at which two relaxed charges are equal in energy, whatever barrier lies between them. A vertical level keeps the atoms of its first charge, and has no attraction between electron and hole. Each method's edges are its own highest filled and lowest empty levels of the same cell with nothing added. They can be tail states, and they and the film's own traps can lie on the miscoordinated atoms that a fast quench leaves. U is the level at which a charge gains an electron less that at which it loses one. It is given only at sites where every carrier is on or beside the defect, and the spin on the Nb changes in both steps with no bond between anions made or broken, so its mean needn't be the difference of the mean levels. A carrier counts as spread if under about half of it lies in a sphere of 15 atoms' volume. So small a cell can't hold a shallow, hydrogen-like state. A state with no unpaired electron is spin-restricted. Each method has its own state of each charge, which is the lowest that it found, except that one with a spread carrier has to be 0.7 eV lower to count, and one with a carrier trapped elsewhere 0.5 eV. Charges that weren't tried can be lower, as the film itself can trap further carriers. A bond is any contact within 0.45 Å of the covalent radii's sum that no third atom bridges at over 80°. Formation energies have the Fermi level at the method's own valence edge, and exchange atoms with bcc Nb and double hcp La. They leave out what the glass itself gained, where undoing the defect shows a gain. If the Nb held all the change, its formal valence would be the charge plus 3. An atom's spin or share is that in its Voronoi cell.", "charges_tried": ["+2", "+1", "0", "−1"], "site": "4 of 6", "place_angstrom": [2.31, 8.51, 5.87], "bonds_of_the_La_that_was_there_in_r2scan": "O at 2.25, O at 2.31, O at 2.33, O at 2.42, O at 2.65, O at 2.85, O at 2.86, O at 3.06 Å", "the_host_cells_atoms_by_number_of_bonds_in_r2scan": {"La": {"7": 9, "8": 11}, "O": {"2": 6, "3": 37, "4": 27}, "Si": {"4": 20}}, "structure_before_relaxing_made_from_the_r2scan_host": {"lattice_angstrom": [[11.594, 0.433, 0.045], [0.423, 11.785, 0.27], [0.039, 0.266, 11.547]], "positions_angstrom": {"La1": [11.69, 1.93, 10.13], "La2": [5.4, 6.69, 3.81], "La3": [5.54, 3.78, 9.03], "La4": [1.68, 7.11, 2.46], "La5": [2.42, 5.55, 10.55], "La6": [10.77, 10.12, 4.49], "La7": [8.14, 5.8, 6.64], "La8": [7.86, 1.91, 0.59], "La9": [6.94, 9.87, 1.71], "La10": [8.22, 9.17, 9.61], "La11": [11.23, 7.42, 8.13], "La12": [4.3, 11.31, -0.35], "La13": [8.88, 5.69, 10.52], "La14": [5.72, 9.76, 6.34], "La15": [11.24, 1.86, 6.17], "La16": [9.52, 6.13, 2.95], "La17": [7.69, 0.69, 6.08], "La18": [2.5, 3.75, 3.77], "La19": [3.79, 1.37, 6.9], "O20": [11.83, 5.57, 4.06], "O21": [1.17, 5.06, 8.59], "O22": [5.04, 6.18, 0.65], "O23": [7.42, 1.89, 9.53], "O24": [5.51, 12.78, 9.32], "O25": [6.96, 2.61, 4.5], "O26": [6.04, 2.8, 6.89], "O27": [5.96, 5.86, 8.06], "O28": [0.39, 9.15, 11.38], "O29": [3.55, 8.46, 3.29], "O30": [6.94, 7.68, 5.48], "O31": [5.33, 1.5, 0.43], "O32": [8.02, 8.3, 3.1], "O33": [1.81, 0.94, 11.66], "O34": [9.4, 1.95, 4.73], "O35": [0.67, 3.67, 10.91], "O36": [2.05, 1.39, 5.09], "O37": [5.17, 3.83, 1.8], "O38": [0.91, 8.43, 4.11], "O39": [6.08, 4.99, 5.26], "O40": [8.93, 7.01, 8.53], "O41": [1.37, 4.0, 6.07], "O42": [10.89, 7.77, 1.8], "O43": [10.59, 5.49, 6.58], "O44": [0.71, 11.15, 8.43], "O45": [10.34, 11.55, 6.72], "O46": [8.82, 4.54, 4.57], "O47": [3.11, 2.29, 1.72], "O48": [8.54, 3.02, 2.39], "O49": [0.53, 2.5, 1.81], "O50": [6.31, 8.57, 8.31], "O51": [4.29, 7.69, 7.0], "O52": [1.46, 4.9, 1.29], "O53": [5.73, 9.53, 3.85], "O54": [9.49, 2.04, 7.83], "O55": [4.49, 10.74, 1.95], "O56": [4.0, 3.8, 10.99], "O57": [3.32, 5.77, 3.69], "O58": [3.26, 3.56, 8.01], "O59": [9.45, 9.68, 0.51], "O60": [6.91, 4.52, 11.41], "O61": [11.02, 10.83, 2.35], "O62": [8.01, 4.22, 8.55], "O63": [0.96, 11.17, 5.2], "O64": [8.16, 10.04, 5.28], "O65": [7.0, 11.34, 10.95], "O66": [2.44, 0.51, 9.03], "O67": [9.53, 3.19, 10.31], "O68": [7.12, 7.39, 10.9], "O69": [3.52, 10.73, 4.56], "O70": [10.12, 7.74, 10.82], "O71": [5.87, 11.94, 6.24], "O72": [5.31, 8.88, 0.04], "O73": [7.66, 11.35, 8.43], "O74": [1.63, 0.33, 2.7], "O75": [1.45, 7.59, 9.46], "O76": [4.32, 2.97, 4.97], "O77": [2.56, 7.76, 11.76], "O78": [3.18, 10.48, 7.41], "O79": [0.26, 9.03, 6.87], "O80": [9.88, 0.77, 11.46], "O81": [1.09, 6.57, 6.18], "O82": [2.54, 9.91, 10.04], "O83": [10.27, 9.83, 8.85], "O84": [8.49, 11.58, 1.96], "O85": [7.05, 5.7, 2.22], "O86": [4.61, 7.21, 9.77], "O87": [10.37, 4.9, 1.03], "O88": [0.79, 2.45, 7.99], "O89": [9.53, 7.72, 5.08], "Si90": [0.27, 3.86, 0.87], "Si91": [10.62, 8.49, 0.39], "Si92": [7.01, 12.23, 9.6], "Si93": [9.93, 11.14, 1.26], "Si94": [1.67, 3.8, 7.73], "Si95": [8.14, 8.49, 4.73], "Si96": [11.13, 10.62, 7.77], "Si97": [1.75, 8.6, 10.66], "Si98": [2.35, 10.9, 8.71], "Si99": [4.25, 9.9, 3.3], "Si100": [8.48, 3.08, 3.99], "Si101": [5.8, 3.42, 5.39], "Si102": [5.27, 7.3, 8.23], "Si103": [6.13, 5.0, 1.11], "Si104": [5.52, 7.63, 11.11], "Si105": [1.83, 0.02, 4.26], "Si106": [8.7, 2.83, 8.96], "Si107": [11.91, 5.7, 5.68], "Si108": [1.73, 1.4, 1.53], "Si109": [4.41, 2.76, 0.8], "Nb110": [2.31, 8.51, 5.87]}}, "gap_in_hse06_ev": 5.71, "gap_in_r2scan_ev": 4.49, "levels": [{"charges": "+2/+1", "above_valence_edge_in_hse06_ev": 3.43, "below_conduction_edge_in_hse06_ev": 2.28, "above_valence_edge_in_r2scan_ev": 2.69}, {"charges": "+1/0", "above_valence_edge_in_hse06_ev": 4.37, "below_conduction_edge_in_hse06_ev": 1.34, "above_valence_edge_in_r2scan_ev": 3.55}, {"charges": "0/−1", "above_valence_edge_in_hse06_ev": 4.72, "below_conduction_edge_in_hse06_ev": 1.0, "above_valence_edge_in_r2scan_ev": 3.84}], "vertical_levels": [{"from_charge": "+2", "to_charge": "+1", "above_valence_edge_in_hse06_ev": 5.05, "below_conduction_edge_in_hse06_ev": 0.66}, {"from_charge": "+1", "to_charge": "+2", "above_valence_edge_in_hse06_ev": 1.87, "below_conduction_edge_in_hse06_ev": 3.85}, {"from_charge": "0", "to_charge": "+1", "above_valence_edge_in_hse06_ev": 3.06, "below_conduction_edge_in_hse06_ev": 2.66}, {"from_charge": "−1", "to_charge": "0", "above_valence_edge_in_hse06_ev": 3.05, "below_conduction_edge_in_hse06_ev": 2.66}], "u_by_charge_in_hse06_ev": {"+1": 0.94, "0": 0.34}, "states_in_hse06": [{"charge": "+2", "unpaired_electrons": 0, "lowest_of_the_charges_tried_at_fermi_levels": "below 3.43 eV", "formation_energy_in_r2scan_ev": -2.1, "correction_included_in_hse06_ev": 0.38, "bonds_of_the_added_Nb": "O at 1.74, O at 1.91, O at 1.92, O at 2.04, O at 2.10, O at 2.44 Å", "unpaired_electrons_tried_in_either_method": [0], "starts": {"HSE06": 1, "r²SCAN": 9}, "largest_force_ev_per_angstrom": 0.041, "relaxed_positions_of_atoms_that_moved_over_0.15_angstrom": {"La2": [5.51, 6.62, 3.71], "La10": [8.06, 9.19, 9.52], "La11": [11.06, 7.35, 8.3], "La14": [5.22, 9.56, 6.08], "La17": [7.53, 0.48, 5.95], "O20": [11.9, 5.78, 4.1], "O22": [5.19, 6.24, 0.94], "O29": [2.68, 9.17, 2.57], "O32": [7.78, 8.14, 3.06], "O33": [1.85, 1.05, 11.56], "O34": [9.32, 1.94, 4.97], "O38": [3.05, 8.38, 5.33], "O43": [10.57, 5.72, 6.57], "O48": [8.67, 2.89, 2.54], "O50": [6.04, 8.57, 8.25], "O51": [3.86, 7.27, 7.57], "O53": [5.2, 9.1, 3.61], "O54": [9.78, 1.96, 8.19], "O55": [4.65, 10.94, 1.93], "O57": [3.36, 5.85, 3.47], "O61": [10.88, 10.67, 2.47], "O64": [8.16, 10.16, 4.91], "O65": [6.9, 11.23, 10.85], "O66": [2.6, 0.33, 8.72], "O67": [9.47, 3.24, 10.48], "O68": [7.17, 7.49, 11.01], "O69": [3.56, 10.91, 4.43], "O71": [5.73, 11.67, 6.32], "O72": [5.23, 8.87, 0.17], "O75": [1.55, 7.8, 9.17], "O77": [2.45, 7.56, 11.6], "O78": [2.92, 9.89, 7.52], "O82": [2.54, 9.96, 10.19], "O83": [10.21, 9.66, 8.73], "O85": [7.21, 5.5, 2.27], "O86": [4.69, 7.06, 10.03], "O89": [9.59, 7.94, 4.89], "Si98": [2.3, 10.74, 8.75], "Si99": [3.93, 10.01, 3.06], "Si102": [5.23, 7.19, 8.47], "Si104": [5.57, 7.63, 11.31], "Nb110": [2.29, 8.07, 6.85]}}, {"charge": "+1", "unpaired_electrons": 1, "carriers": "on or beside the defect", "lowest_of_the_charges_tried_at_fermi_levels": "above 3.43 eV and below 4.37 eV", "formation_energy_in_r2scan_ev": 0.58, "correction_included_in_hse06_ev": 0.06, "bonds_of_the_added_Nb": "O at 1.81, O at 1.98, O at 2.05, O at 2.06, O at 2.10 Å", "atoms_with_most_spin": [{"atom": "Nb110", "spin": 0.72}], "other_minima": [{"uncorrected_energy_over_this_in_hse06_ev": 0.28, "unpaired_electrons": 1}], "unpaired_electrons_tried_in_either_method": [1], "starts": {"HSE06": 2, "r²SCAN": 14}, "largest_force_ev_per_angstrom": 0.017, "relaxed_positions_of_atoms_that_moved_over_0.15_angstrom": {"La1": [11.56, 2.0, 10.2], "La2": [5.62, 6.52, 3.67], "La4": [1.84, 7.22, 2.42], "La6": [11.12, 9.96, 4.56], "La10": [8.06, 9.19, 9.45], "La11": [11.15, 7.34, 8.3], "La14": [5.31, 9.59, 6.01], "La15": [11.26, 1.75, 6.28], "La17": [7.55, 0.45, 5.9], "O20": [11.92, 5.74, 4.15], "O21": [1.03, 4.96, 8.63], "O29": [2.74, 9.3, 2.25], "O32": [7.83, 8.15, 3.05], "O33": [1.87, 1.07, 11.59], "O34": [9.35, 2.05, 5.04], "O38": [1.74, 8.42, 4.7], "O42": [11.0, 7.87, 1.91], "O43": [10.54, 5.7, 6.56], "O45": [10.33, 11.38, 6.67], "O48": [8.67, 2.87, 2.54], "O50": [6.12, 8.59, 8.12], "O51": [4.01, 7.49, 7.07], "O53": [5.08, 8.93, 3.58], "O54": [9.81, 1.98, 8.23], "O55": [4.82, 10.94, 1.97], "O57": [3.43, 5.87, 3.52], "O60": [6.84, 4.55, 11.25], "O61": [10.85, 10.8, 2.55], "O64": [7.82, 10.12, 4.99], "O65": [6.93, 11.23, 10.83], "O66": [2.66, 0.25, 8.72], "O67": [9.46, 3.29, 10.49], "O68": [7.07, 7.52, 10.87], "O69": [3.55, 10.79, 4.4], "O71": [5.73, 11.72, 6.32], "O77": [2.51, 7.58, 11.67], "O78": [2.91, 9.93, 7.37], "O80": [9.92, 0.79, 11.61], "O81": [1.22, 6.47, 6.39], "O83": [10.22, 9.7, 8.8], "O85": [7.24, 5.61, 2.01], "O88": [0.92, 2.33, 8.05], "O89": [9.58, 8.04, 4.94], "Si98": [2.32, 10.69, 8.66], "Si99": [3.97, 9.98, 2.97], "Nb110": [2.19, 8.2, 6.44]}}, {"charge": "0", "unpaired_electrons": 2, "carriers": "on or beside the defect", "lowest_of_the_charges_tried_at_fermi_levels": "above 4.37 eV and below 4.72 eV", "formation_energy_in_r2scan_ev": 4.13, "bonds_of_the_added_Nb": "O at 1.94, O at 2.01, O at 2.11, O at 2.15, O at 2.17 Å", "atoms_with_most_spin": [{"atom": "Nb110", "spin": 1.41}], "other_minima": [{"uncorrected_energy_over_this_in_hse06_ev": 0.04, "unpaired_electrons": 0}, {"uncorrected_energy_over_this_in_hse06_ev": 0.48, "unpaired_electrons": 0}], "unpaired_electrons_tried_in_either_method": [0, 2], "starts": {"HSE06": 3, "r²SCAN": 19}, "largest_force_ev_per_angstrom": 0.021, "relaxed_positions_of_atoms_that_moved_over_0.15_angstrom": {"La2": [5.58, 6.54, 3.69], "La4": [1.8, 7.28, 2.49], "La6": [11.0, 9.96, 4.58], "La10": [8.1, 9.18, 9.46], "La14": [5.23, 9.53, 6.05], "La15": [11.28, 1.74, 6.28], "La17": [7.56, 0.42, 5.9], "O29": [2.82, 9.3, 2.2], "O32": [7.83, 8.13, 3.05], "O33": [1.89, 1.05, 11.57], "O34": [9.35, 2.01, 5.03], "O38": [1.45, 8.47, 4.56], "O42": [10.94, 7.85, 1.94], "O44": [0.73, 11.0, 8.4], "O48": [8.69, 2.87, 2.54], "O50": [6.14, 8.57, 8.16], "O51": [4.03, 7.45, 7.12], "O53": [5.14, 8.97, 3.57], "O54": [9.84, 1.98, 8.24], "O55": [4.86, 10.98, 1.97], "O57": [3.42, 5.86, 3.5], "O61": [10.9, 10.8, 2.51], "O62": [8.09, 4.12, 8.47], "O63": [0.89, 11.28, 5.08], "O64": [8.01, 10.09, 4.96], "O65": [6.95, 11.23, 10.84], "O66": [2.69, 0.2, 8.72], "O67": [9.47, 3.29, 10.48], "O69": [3.53, 10.77, 4.39], "O71": [5.75, 11.67, 6.29], "O77": [2.54, 7.6, 11.72], "O78": [2.97, 9.96, 7.31], "O81": [1.27, 6.43, 6.35], "O85": [7.24, 5.58, 2.07], "O88": [0.96, 2.31, 8.06], "O89": [9.52, 7.85, 4.97], "Si98": [2.35, 10.64, 8.63], "Si99": [4.0, 10.0, 2.96], "Nb110": [2.23, 8.19, 6.31]}}, {"charge": "−1", "unpaired_electrons": 1, "carriers": "on or beside the defect", "lowest_of_the_charges_tried_at_fermi_levels": "above 4.72 eV", "formation_energy_in_r2scan_ev": 7.97, "correction_included_in_hse06_ev": 0.2, "bonds_of_the_added_Nb": "O at 1.86, O at 1.98, O at 2.20, O at 2.22, O at 2.22, Si at 2.83 Å", "atoms_with_most_spin": [{"atom": "Nb110", "spin": 0.76}], "other_minima": [{"uncorrected_energy_over_this_in_hse06_ev": 0.15, "unpaired_electrons": 3}, {"uncorrected_energy_over_this_in_hse06_ev": 0.33, "unpaired_electrons": 1}], "unpaired_electrons_tried_in_either_method": [1, 3], "starts": {"HSE06": 3, "r²SCAN": 25}, "largest_force_ev_per_angstrom": 0.015, "relaxed_positions_of_atoms_that_moved_over_0.15_angstrom": {"La1": [11.55, 2.02, 10.2], "La2": [5.26, 6.72, 3.87], "La6": [10.92, 9.89, 4.63], "La8": [7.87, 2.02, 0.75], "La10": [7.94, 9.13, 9.39], "La11": [11.08, 7.28, 8.38], "La13": [8.83, 5.77, 10.81], "La14": [5.14, 9.53, 6.12], "La15": [11.26, 1.62, 6.34], "La17": [7.52, 0.37, 5.84], "O20": [11.98, 5.73, 4.15], "O22": [5.29, 6.32, 1.02], "O28": [0.4, 9.14, 11.6], "O29": [2.94, 9.07, 2.47], "O30": [6.91, 7.81, 5.56], "O31": [5.43, 1.57, 0.32], "O32": [7.75, 8.04, 3.06], "O33": [1.92, 1.05, 11.54], "O34": [9.33, 1.96, 5.13], "O37": [5.42, 3.79, 1.75], "O38": [1.25, 8.15, 4.67], "O40": [8.76, 7.0, 8.65], "O42": [10.87, 7.87, 2.01], "O43": [10.69, 5.81, 6.56], "O44": [0.71, 10.92, 8.39], "O45": [10.31, 11.29, 6.72], "O48": [8.79, 2.78, 2.63], "O49": [0.66, 2.56, 1.76], "O50": [5.77, 8.5, 8.24], "O51": [3.43, 7.02, 7.84], "O53": [5.39, 9.26, 3.55], "O54": [9.86, 1.96, 8.32], "O55": [4.7, 11.02, 1.86], "O57": [3.34, 5.67, 3.35], "O59": [9.45, 9.74, 0.65], "O60": [6.73, 4.63, 11.12], "O61": [10.8, 10.86, 2.63], "O62": [8.06, 4.06, 8.4], "O64": [8.16, 10.09, 4.86], "O65": [6.89, 11.18, 10.77], "O66": [2.73, 0.05, 8.53], "O67": [9.41, 3.32, 10.5], "O68": [7.13, 7.65, 11.03], "O69": [3.53, 10.83, 4.4], "O70": [10.09, 7.74, 11.02], "O71": [5.73, 11.73, 6.24], "O72": [5.14, 8.92, 0.11], "O75": [1.22, 7.56, 9.62], "O78": [2.86, 9.64, 7.32], "O79": [0.22, 8.71, 7.0], "O80": [9.93, 0.84, 11.67], "O81": [3.86, 7.77, 5.32], "O83": [10.14, 9.69, 8.89], "O84": [8.34, 11.64, 1.9], "O85": [7.65, 5.39, 1.71], "O86": [4.7, 6.94, 10.09], "O88": [0.94, 2.35, 8.01], "O89": [9.47, 7.8, 4.95], "Si91": [10.59, 8.53, 0.56], "Si93": [9.85, 11.2, 1.41], "Si95": [8.04, 8.49, 4.61], "Si96": [11.08, 10.39, 7.81], "Si97": [1.68, 8.55, 10.79], "Si98": [2.33, 10.49, 8.57], "Si99": [4.05, 10.04, 3.0], "Si100": [8.52, 3.02, 4.18], "Si102": [4.93, 7.1, 8.43], "Si103": [6.28, 4.99, 1.02], "Si104": [5.52, 7.66, 11.31], "Si107": [12.14, 5.97, 5.8], "Si108": [1.85, 1.46, 1.44], "Nb110": [2.12, 7.83, 6.27]}}]}